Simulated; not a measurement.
{"formula": "Sc7C2Bi3", "space_group": "Cmmm", "property": "Bader charges", "method": {"name": "r²SCAN, with Bader's analysis of the density", "program": "our DFT code", "known_error": "In our tests on over 100 crystals, our DFT code's and VASP's mean charges of an element differed by 0.01 e in the median, and by about 0.3 e at most, in perchlorates, where our DFT code's match a calculation with all the electrons."}, "notes": ["Sites are numbered by element in the order of the structure's list, and are given only where an element's atoms differ by 0.05 e or more.", "A Bader charge is not an oxidation state: in a salt it's usually smaller, and in an alloy it also counts how the atoms share the space.", "Our own script averages the atoms' charges, and gives any maximum of the density on a bond between two like atoms of a non-metal or metalloid to those atoms.", "Electrons between the atoms, as in an electride, count as an atom's unless the density has a maximum there.", "The values leave out spin–orbit coupling.", "The remaining notes are on the crystal's structure and ground state.", "r²SCAN can give a metal moments that are too large, or that the real one lacks, and can choose the wrong order."], "values": {"mean_charges_e": {"Sc": 1.45, "C": -2.37, "Bi": -1.81}, "charges_of_unlike_sites_e": {"Sc1": 1.47, "Sc2": 1.35, "Sc3": 1.5, "Sc4": 1.5, "Bi1": -1.96, "Bi2": -1.74}, "mean_basin_volumes_Å3": {"Sc": 12.5, "C": 17.8, "Bi": 40.4}}, "structure": {"cell": {"a": 4.541, "b": 23.884, "c": 4.5}, "sites": [["Sc", "2a", 0, 0, 0], ["Sc", "4i", 0, 0.1938, 0], ["Sc", "4i", 0, 0.4048, 0], ["Sc", "4j", 0, 0.096, 0.5], ["C", "4i", 0, 0.0958, 0], ["Bi", "2c", 0.5, 0, 0.5], ["Bi", "4j", 0, 0.3126, 0.5]], "relaxed_in": "r²SCAN", "starting_structure": "a calculated one from the Alexandria database"}, "ground_state": {"method": "r²SCAN", "program": "our DFT code", "energy_above_hull_meV_per_atom": 47, "magnetic_order": "antiferromagnetic"}, "run_times": {"this_property": ["Our DFT code, r²SCAN single point with Bader charges (24 atoms, 216 k-points, spin-polarised): 89 s on 16 vCPUs (AMD EPYC)."]}}